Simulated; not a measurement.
{"formula": "C3HClS3", "space_group": "P2_1/c", "property": "orbital make-up of the electronic states", "method": {"name": "r²SCAN+rVV10, with Löwdin's projections of the states", "program": "our DFT code", "known_error": "In our tests on 61 crystals, our DFT code and VASP agreed within 0.05 eV on a centre and 1 point on a share nine times in ten, but another choice of orbitals often changes a share by 10 to 60% of itself, and typically moves a centre by 0.1 eV, or by 0.3 for an early metal's d and 0.7 for a metal's p."}, "notes": ["Our DFT code projects the states on free atoms' orbitals, made orthogonal by Löwdin's method, and our own script averages over energy, so counts and shares are approximate.", "A shell's centre is the mean energy of the middle 80% of its filled states, over all its element's atoms, and its marks are the means around their 10% and 90% points. Its count includes its share of the bonds, so a formally empty shell has one too.", "Energies are from the valence-band top, and states are counted down to −12 eV, or −17 for C 2p, S 3p and Cl 3p. A shell may have gaps between its marks, so its centre is a mean and needn't be a level. Weight in a distant band can pull a mark far out, and the centre too.", "The shares of the highest filled and the lowest empty state are means over any states that are degenerate with them. Those within 0.3 eV can differ, since a flatter band nearby can outweigh that state.", "The rest of the states lies in shells that aren't named, such as most elements' outer s, or in no orbital, as between the atoms.", "The remaining notes are on the crystal's structure and ground state.", "In a crystal of molecules, the gap in r²SCAN+rVV10 was typically 35 to 45% narrower than by G₀W₀ in our tests."], "structure": {"cell": {"a": 3.94, "b": 10.646, "c": 13.51, "beta": 96.09}, "sites": [["C", "4e", 0.1101, 0.1516, 0.3932], ["C", "4e", 0.1176, 0.2046, 0.4838], ["C", "4e", 0.2068, 0.6353, 0.6353], ["H", "4e", 0.2196, 0.0617, 0.3771], ["S", "4e", 0.0768, 0.6499, 0.509], ["S", "4e", 0.0904, 0.7372, 0.2038], ["S", "4e", 0.415, 0.5115, 0.6844], ["Cl", "4e", 0.3035, 0.1385, 0.5921]], "relaxed_in": "r²SCAN+rVV10", "starting_structure": "a measured one from the Crystallography Open Database"}, "values": {"filled_shells": {"C 2p": {"electrons_per_atom": 3.0, "centre_eV": null, "lower_mark_eV": null, "upper_mark_eV": -1.9}, "H 1s": {"electrons_per_atom": 0.6, "centre_eV": -7.24, "lower_mark_eV": -9.8, "upper_mark_eV": -4.8}, "S 3p": {"electrons_per_atom": 4.0, "centre_eV": -3.32, "lower_mark_eV": -8.1, "upper_mark_eV": -0.3}, "Cl 3p": {"electrons_per_atom": 5.0, "centre_eV": -4.05, "lower_mark_eV": -7.6, "upper_mark_eV": -2.1}}, "shares_within_0.3_eV_of_the_valence_band_top_percent": {"S 3p": 74, "C 2p": 19, "Cl 3p": 4, "the rest": 2}, "shares_within_0.3_eV_of_the_conduction_band_bottom_percent": {"S 3p": 47, "C 2p": 42, "the rest": 10}, "shares_of_the_highest_filled_state_percent": {"S 3p": 72, "C 2p": 20, "Cl 3p": 6, "the rest": 2}, "shares_of_the_lowest_empty_state_percent": {"S 3p": 46, "C 2p": 42, "the rest": 12}}, "ground_state": {"method": "r²SCAN+rVV10", "program": "our DFT code", "energy_above_hull_meV_per_atom": 301, "magnetic_order": "none"}, "notes_on_the_results": {"notes": ["Part of C 2p lies far down, among the s bands, which pull its lower mark down to −13.4 eV, and can pull its centre too, which comes out at −6.49 eV, so neither is given as a value.", "The remaining notes are on the crystal's structure and ground state.", "Its volume ends 6% smaller than in the measured structure from which it began. The calculation leaves out thermal and zero-point expansion."]}, "run_times": {"this_property": ["Our DFT code, r²SCAN+rVV10 single point with density of states (32 atoms, 63 k-points, 420-point k-mesh for the density of states): 69 s on 16 vCPUs (AMD EPYC)."]}}